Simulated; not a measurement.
{"formula": "In2AlF5", "space_group": "Cmcm", "property": "relaxed structure and formation energy", "method": {"name": "r²SCAN+rVV10", "program": "dft", "known_error": "On crystals of molecules or chains in our tests, it missed measured formation enthalpies by 0.07 eV per atom and volumes by 3% on average; but in 131 F-rich crystals, r²SCAN+rVV10, mostly without a U, made every volume smaller than the measured one, by 6% on average. Its competing phases and elements may have used any of our builds. Put on one zero, their energies agreed within 0.13 meV per atom in nine of ten, but about one magnetic run in fifty ended in another state."}, "notes": ["A learned potential took the relaxation's first steps, and DFT finished it. No distortion of lower symmetry was looked for, except any that an order of spins or orbitals brings, so the crystal may be unstable against one.", "The hull is built from a list of measured and predicted phases of these elements, in the same method. Most of those were relaxed by a learned potential and then loosely by DFT, which in a few left the potential's cell as it was.", "A label such as F1 counts that element's sites, in the structure's order.", "The formation energy is relative to fcc In, fcc Al and F₂ molecules.", "Our list of phases has no other structure of this formula, so none was compared.", "The gap of a halide in r²SCAN+rVV10 is typically 25 to 35% too narrow, by our tests."], "structure": {"cell": {"a": 8.144, "b": 9.922, "c": 7.18}, "sites": [["In", "8g", 0.2298, 0.3147, 0.25], ["Al", "4a", 0, 0, 0], ["F", "4c", 0, 0.0431, 0.25], ["F", "8e", 0.22, 0, 0], ["F", "8f", 0, 0.1748, 0.5622]], "relaxed_in": "r²SCAN+rVV10", "before_relaxation": {"source": "a guess, made by putting other elements into another crystal's structure, and relaxing or resizing it with learned potentials", "space_group": "Cmcm", "cell": {"a": 8.444, "b": 9.558, "c": 7.228}, "sites": [["In", "8g", 0.234, 0.3077, 0.25], ["Al", "4a", 0, 0, 0], ["F", "4c", 0, 0.0422, 0.25], ["F", "8e", 0.213, 0, 0], ["F", "8f", 0, 0.1825, 0.5571]]}}, "values": {"formation_energy_eV_per_atom": -2.806, "energy_above_hull_meV_per_atom": 95, "cohesive_energy_eV_per_atom": 4.49, "band_gap_eV": 2.69, "gap_is_direct": false, "least_direct_gap_eV": 2.86, "density_g_per_cm3": 4.03, "volume_Å3_per_atom": 18.13, "magnetic_order": "none", "dimensions_of_bonding": 1, "is_polar": false, "nearest_neighbours_Å": {"Al–F": 1.79, "In–F": 2.58}, "neighbours": {"In": "4 F (2 at 2.58 and 2 at 2.60 Å) [InF₄, all to one side, with angles of 58, 63, 87 and 101°]", "Al": "6 F (4 at 1.79 and 2 at 1.85 Å) [AlF₆ octahedron]", "F1": "2 Al at 1.85 Å (153° apart)", "F2": "1 Al at 1.79 Å and 2 In at 2.60 Å", "F3": "1 Al at 1.79 Å and 2 In at 2.58 Å"}, "shortest_distances_of_other_pairs_Å": {"In–Al": 3.38, "Al–Al": 3.59, "In–In": 3.74}, "lowest_mixture_of_other_formulas": [{"formula": "AlF3", "space_group": "R-3c", "share_of_atoms": 0.5, "formation_energy_eV_per_atom": -3.908, "structure_is_from": "the Materials Project"}, {"formula": "InF3", "space_group": "Pnma", "share_of_atoms": 0.333, "formation_energy_eV_per_atom": -2.841, "structure_is_by_analogy": true}, {"formula": "In", "share_of_atoms": 0.167}], "energy_above_that_mixture_meV_per_atom": 95}, "notes_on_the_results": {"notes": ["Through its 4 F, In shares edges with 1 In and 2 Al, and corners with 2 In (In–F–In 162°). Through its 6 F, Al shares edges with 4 In, and corners with 2 Al (Al–F–Al 153°).", "The strongest bonds, judged by their lengths, form chains, and the shortest contact between those is In–F at 3.23 Å.", "The InF₃ in the mixture lies 9 meV per atom below a measured form, which is in space group R-3c (COD 1535574).", "The relaxed crystal is itself among the listed phases, one built by analogy.", "No moments survive from a start with parallel spins.", "The band gap is indirect, from the zone-boundary point k = (0, 1, 0) to a point near k = (0, 1, 0.31). At their nearest, the two edges' k-points lie 0.27 Å⁻¹ apart. The least direct gap lies at a point near k = (0, 1, 0.17). Here k is in the reciprocal axes of the conventional cell."]}, "run_times": {"relaxation_and_ground_state": ["The learned potential PET-MAD, first guess at the structure, which DFT may not use (16 atoms): 12 s on 4 vCPUs (AMD EPYC).", "r²SCAN+rVV10 single point (16 atoms, 36 k-points, spin-polarised): 17 s on 4 vCPUs (AMD EPYC).", "r²SCAN+rVV10 relaxation, 2 runs (16 atoms): 10 s (144 k-points, 2 steps) and 12 s (36 k-points, 9 steps) on 16 vCPUs (AMD EPYC).", "r²SCAN+rVV10 single point with band energies (16 atoms, 36 k-points, bands at 54 k-points): 7 s on 16 vCPUs (AMD EPYC).", "r²SCAN+rVV10 single point with band energies (16 atoms, 36 k-points, bands at 18 k-points): 13 s on 4 vCPUs (AMD EPYC).", "Together these used 11 vCPU-minutes."]}}